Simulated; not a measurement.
{"formula": "Li2BaSrH6", "space_group": "Fm-3m", "property": "relaxed structure and formation energy", "method": {"name": "r²SCAN", "program": "dft", "known_error": "On compounds other than oxides and halides in our tests, it missed measured formation enthalpies by 0.06 eV per atom and volumes by 1.6% on average. Its competing phases and elements may have used any of our builds. Put on one zero, their energies agreed within 0.13 meV per atom in nine of ten, but about one magnetic run in fifty ended in another state."}, "notes": ["A learned potential took the relaxation's first steps, and DFT finished it. No distortion of lower symmetry was looked for, except any that an order of spins or orbitals brings, so the crystal may be unstable against one.", "The hull is built from a list of measured and predicted phases of these elements, in the same method. Most of those were relaxed by a learned potential and then loosely by DFT, which in a few left the potential's cell as it was.", "The formation energy leaves out zero-point energy, which matters with so much hydrogen.", "The formation energy is relative to bcc Li, bcc Ba, fcc Sr (ferromagnetic in r²SCAN, unlike the real metal; the moments lower that metal by about 8 meV per Sr atom) and H₂ molecules.", "Our list of phases has no other structure of this formula, so none was compared.", "The gap in r²SCAN is typically 20 to 30% too narrow, by our tests."], "values": {"formation_energy_eV_per_atom": -0.609, "energy_above_hull_meV_per_atom": 8, "cohesive_energy_eV_per_atom": 2.71, "band_gap_eV": 2.7, "gap_is_direct": true, "least_direct_gap_eV": 2.7, "density_g_per_cm3": 3.42, "volume_Å3_per_atom": 11.9, "magnetic_order": "none", "dimensions_of_bonding": 3, "is_polar": false, "nearest_neighbours_Å": {"Li–H": 1.95, "Ba–H": 2.76, "Sr–H": 2.76}, "neighbours": {"Li": "6 H at 1.95 Å [LiH₆ octahedron]", "Ba": "12 H at 2.76 Å [BaH₁₂ cuboctahedron]", "Sr": "12 H at 2.76 Å [SrH₁₂ cuboctahedron]", "H": "2 Li at 1.95 Å (180° apart), 2 Ba at 2.76 Å and 2 Sr at 2.76 Å"}, "shortest_distances_of_other_pairs_Å": {"Li–Ba": 3.38, "Li–Sr": 3.38, "Li–Li": 3.9, "Ba–Sr": 3.9}, "lowest_mixture_of_other_formulas": [{"formula": "LiBaH3", "space_group": "Pm-3m", "share_of_atoms": 0.5, "formation_energy_eV_per_atom": -0.627, "structure_is_from": "the Materials Project"}, {"formula": "LiSrH3", "space_group": "Pm-3m", "share_of_atoms": 0.5, "formation_energy_eV_per_atom": -0.607}], "energy_above_that_mixture_meV_per_atom": 8}, "structure": {"cell": {"a": 7.808}, "sites": [["Li", "8c", 0.25, 0.25, 0.25], ["Ba", "4a", 0, 0, 0], ["Sr", "4b", 0.5, 0.5, 0.5], ["H", "24d", 0, 0.25, 0.25]], "relaxed_in": "r²SCAN", "before_relaxation": {"source": "a calculated one, made by putting other elements into a structure from the Materials Project or the Crystallography Open Database and relaxing it with the learned potential PET-OMat", "space_group": "Fm-3m", "cell": {"a": 7.846}, "sites": [["Li", "8c", 0.25, 0.25, 0.25], ["Ba", "4a", 0, 0, 0], ["Sr", "4b", 0.5, 0.5, 0.5], ["H", "24d", 0, 0.25, 0.25]]}}, "notes_on_the_results": {"notes": ["Through its 6 H, Li shares faces with 4 Ba and 4 Sr, and corners with 6 Li (Li–H–Li 180°). Through its 12 H, Ba shares faces with 8 Li and 6 Sr, and corners with 12 Ba. Through its 12 H, Sr shares faces with 8 Li and 6 Ba, and corners with 12 Sr.", "No moments survive from a start with parallel spins.", "The band gap is direct, at X."]}, "run_times": {"relaxation_and_ground_state": ["r²SCAN single point, 2 runs (10 atoms): 5 s (7×7×7 k-mesh) and 12 s (4×4×4 k-mesh, spin-polarised) on 4 vCPUs (Intel Xeon).", "r²SCAN relaxation (10 atoms, 4×4×4 k-mesh, 2 steps): 16 s on 4 vCPUs (Intel Xeon).", "r²SCAN single point with band energies, 2 runs (10 atoms, 4×4×4 k-mesh): 6 s (bands at 33 k-points) and 14 s (bands at 4 k-points) on 4 vCPUs (Intel Xeon).", "Together these used 3.5 vCPU-minutes."]}}